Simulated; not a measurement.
{"formula": "CaTeO3", "space_group": "Pnma", "property": "relaxed structure and formation energy", "method": {"name": "r²SCAN", "program": "our DFT code", "known_error": "On oxides and halides in our tests, it missed measured formation enthalpies by 0.07 eV per atom and volumes by 1% on average. Its competing phases and elements may have used any of our builds. Put on one zero, their energies agreed within 0.13 meV per atom in nine of ten, but about one magnetic run in fifty ended in another state."}, "notes": ["A learned potential took the relaxation's first steps, and DFT finished it. No distortion of lower symmetry was looked for, except any that an order of spins or orbitals brings, so the crystal may be unstable against one.", "The values with spin–orbit coupling rest on a further run, with no atom moved. All the others leave it out. In our tests on six compounds, our DFT code and VASP differed by 0.01 eV per atom on average in the coupling's effect on the formation energy.", "The hull is built from a list of measured and predicted phases of these elements, in the same method. Most of those were relaxed by a learned potential and then loosely by DFT, which in a few left the potential's cell as it was.", "A label such as O1 counts that element's sites, in the structure's order.", "The formation energy is relative to fcc Ca, trigonal Te and O₂ molecules.", "The gap in r²SCAN is typically 20 to 30% too narrow, by our tests."], "structure": {"cell": {"a": 6.43, "b": 8.267, "c": 5.686}, "sites": [["Ca", "4a", 0, 0, 0], ["Te", "4c", 0.0006, 0.25, 0.4855], ["O", "4c", 0.0722, 0.25, 0.806], ["O", "8d", 0.1698, 0.0814, 0.3649]], "relaxed_in": "r²SCAN", "before_relaxation": {"source": "a calculated one from the Alexandria database", "space_group": "Pnma", "cell": {"a": 6.472, "b": 8.407, "c": 5.735}, "sites": [["Ca", "4a", 0, 0, 0], ["Te", "4c", 0.0015, 0.25, 0.4863], ["O", "4c", 0.0763, 0.25, 0.8079], ["O", "8d", 0.1707, 0.0824, 0.3622]]}}, "values": {"formation_energy_eV_per_atom": -2.103, "energy_above_hull_meV_per_atom": 31, "cohesive_energy_eV_per_atom": 4.68, "band_gap_eV": 3.91, "gap_is_direct": false, "least_direct_gap_eV": 3.95, "density_g_per_cm3": 4.74, "volume_Å3_per_atom": 15.11, "magnetic_order": "none", "formation_energy_with_spin_orbit_eV_per_atom": -2.093, "band_gap_with_spin_orbit_eV": 3.87, "least_direct_gap_with_spin_orbit_eV": 3.92, "dimensions_of_bonding": 3, "is_polar": false, "nearest_neighbours_Å": {"Te–O": 1.88, "Ca–O": 2.36}, "neighbours": {"Ca": "6 O (2 at 2.36, 2 at 2.39 and 2 at 2.44 Å) [CaO₆ octahedron, angles 85 to 95°]", "Te": "3 O (1 at 1.88 and 2 at 1.90 Å) [TeO₃ trigonal pyramid]", "O1": "1 Te at 1.88 Å and 2 Ca at 2.39 Å", "O2": "1 Te at 1.90 Å and 2 Ca at 2.36 and 2.44 Å"}, "lowest_mixture_of_other_formulas": [{"formula": "Ca4Te5O14", "space_group": "Pbca", "share_of_atoms": 0.767, "formation_energy_eV_per_atom": -2.008, "structure_is_from": "the Materials Project"}, {"formula": "Ca3TeO6", "space_group": "P2_1/c", "share_of_atoms": 0.222, "formation_energy_eV_per_atom": -2.618, "structure_is_from": "the Materials Project"}, {"formula": "Te", "share_of_atoms": 0.011}], "energy_above_that_mixture_meV_per_atom": 18}, "measured": ["Measured on CaTeO3 (phase not stated): formation enthalpy -1123 kJ/mol.", "Measured on CaTeO3 (P-1): volume 16.45 Å³/atom (275 K, diffraction).", "Measured on CaTeO3 (P-1): volume 16.44 Å³/atom (250 K, diffraction).", "Measured on CaTeO3 (P-1): volume 16.41 Å³/atom (200 K, diffraction)."], "notes_on_the_results": {"notes": ["Through its 6 O, Ca shares corners with 6 Ca (Ca–O–Ca 120 to 127°) and 6 Te. Through its 3 O, Te shares corners with 6 Ca.", "The crystal lies 31 meV per atom above another structure of this formula, in space group P4_3. That structure has a formation energy of −2.134 eV per atom and 16.3 Å³ per atom, and is listed with 100 atoms in its primitive cell. On its own mesh of k-points, that structure's gap is 3.3 eV in r²SCAN. The Materials Project or the COD lists a sample in that space group.", "No moments survive from a start with parallel spins.", "The band gap is indirect, from Γ to a point near k = (0, 0.34, 0.24). The least direct gap lies at a point near k = (0, 0.28, 0). Here k is in the reciprocal axes of the conventional cell."]}, "run_times": {"relaxation_and_ground_state": ["The learned potential PET-MAD, first guess at the structure, which DFT may not use (20 atoms): 15 s on 4 vCPUs (AMD EPYC).", "Our DFT code, r²SCAN single point, 3 runs (20 atoms): from 14 s (24 k-points) to 42 s (144 k-points) on 4 vCPUs, summing to 72 s.", "Our DFT code, r²SCAN relaxation (20 atoms, 36 k-points, 5 steps): 7 s on 16 vCPUs (AMD EPYC).", "Our DFT code, r²SCAN single point with band energies (20 atoms, 36 k-points, bands at 73 k-points): 7 s on 16 vCPUs (AMD EPYC).", "Our DFT code, r²SCAN single point with band energies, 2 runs (20 atoms, 36 k-points): 17 s (bands at 17 k-points) and 28 s (bands at 26 k-points) on 4 vCPUs.", "Our DFT code, r²SCAN+SOC single point with band energies (20 atoms, 24 k-points, bands at 14 k-points): 12 s on 16 vCPUs (AMD EPYC).", "Together these used 16 vCPU-minutes."]}}